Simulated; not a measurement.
{"formula": "Zr3RuS6", "space_group": "R-3", "property": "band gap", "method": {"name": "HSE06, without phonons or spin–orbit coupling", "program": "dft", "known_error": "In our tests HSE06 closed several narrow gaps, of up to 0.3 eV, and an optical one of 0.75 eV. A zero can also be false where the real crystal has a lower symmetry."}, "notes": ["The calculation keeps the crystal's symmetry, so it could miss a gap that needs orbitals or charges to order, or atoms to pair."], "values": {"band_gap_eV": 0.0}, "structure": {"cell": {"a": 6.221, "c": 17.427}, "sites": [["Zr", "3a", 0, 0, 0], ["Zr", "6c", 0, 0, 0.3264], ["Ru", "3b", 0, 0, 0.5], ["S", "18f", 0.0058, 0.3249, 0.5786]], "relaxed_in": "r²SCAN", "starting_structure": "a calculated one from the Alexandria database"}, "ground_state": {"method": "r²SCAN", "program": "dft", "energy_above_hull_meV_per_atom": 67, "band_gap_eV": 0.0, "magnetic_order": "none"}, "run_times": {"this_property": ["HSE06 single point with band energies (10 atoms, 98 k-points, bands at 5 k-points): 19 s on 16 vCPUs (AMD EPYC).", "HSE06 single point (10 atoms, 98 k-points): 17 s on 16 vCPUs (AMD EPYC).", "Together these used 9.6 vCPU-minutes."]}}